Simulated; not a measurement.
{"formula": "CuZnNiF6", "space_group": "P4_2nm", "property": "band gap and magnetic moments under pressure", "method": {"name": "r²SCAN+U (U = 2.4 eV on Ni), from cells of slightly less and more volume with the shape and atoms relaxed, at 0 K", "program": "dft", "known_error": "In our tests of r²SCAN on nine mostly stiff crystals without moments, the gap's dE/d ln V was on average 1.0 eV from the measured one and its dE/dP 7 meV per GPa, though a soft crystal's error per GPa can be many times that, and those tests say nothing of a magnet's slopes."}, "notes": ["The remaining notes are on the crystal's structure and ground state.", "r²SCAN+U can choose the wrong magnetic order, or give one to a crystal that really has none."], "caution": "Some of these results are doubtful; see the notes after them.", "structure": {"cell": {"a": 4.611, "c": 9.516}, "sites": [["Cu", "2a", 0, 0, 0], ["Zn", "2a", 0, 0, 0.3319], ["Ni", "2a", 0, 0, 0.6667], ["F", "4c", 0.1979, 0.1979, 0.829], ["F", "4c", 0.2048, 0.2048, 0.5016], ["F", "4c", 0.1999, 0.1999, 0.1683]], "relaxed_in": "r²SCAN+U (U = 2.4 eV on Ni)", "starting_structure": "a calculated one from the Alexandria database"}, "values": {"gap_slope_with_pressure_meV_per_GPa": 1.9, "gap_slope_with_log_volume_eV": -0.24, "least_direct_gap_slope_with_log_volume_eV": -0.29, "log_moment_slope_with_log_volume": 0.05, "hydrostatic_bulk_modulus_GPa": 125}, "ground_state": {"method": "r²SCAN+U", "program": "dft", "energy_above_hull_meV_per_atom": 21, "band_gap_eV": 0.9, "magnetic_order": "ferrimagnetic", "kind_of_order_is_decided_in_this_method": false}, "notes_on_the_results": {"notes": ["With 2% less and more volume (steps of 0.02 in ln V), and the shape and atoms relaxed, in the same magnetic order, the pressure changes by +2.61 and −2.38 GPa, which is a bulk modulus of 125 GPa. Each 1% of volume changes a by 0.38% and c by 0.25%.", "The r²SCAN+U gap changes by +5 meV when squeezed and by −4 meV when stretched, so dE/d ln V is −0.24 eV and dE/dP is 1.9 meV per GPa.", "The least direct gap changes by +6 meV when squeezed and by −5 meV when stretched, so its dE/d ln V is −0.29 eV and its dE/dP is 2.4 meV per GPa.", "The integral of the spin density's size, which is 0.32 μB per atom, changes by −0.10% when squeezed and by +0.10% when stretched, so d ln m/d ln V is 0.05. The net moment doesn't change.", "In this method a strain lowers the structure's energy, so it is mechanically unstable, and these results are for it with its symmetry kept.", "A slope of under 1 eV in the volume is within the method's error, so even its sign is unsure.", "The remaining notes are on the crystal's structure and ground state.", "The magnetic order is undecided, since the lowest states are too close to rank with confidence.", "The crystal has moments on Cu, which has no U, and in our tests on such compounds the gap in r²SCAN+U was typically a third of HSE06's."]}, "run_times": {"this_property": ["r²SCAN+U relaxation in a fixed cell, 5 runs (18 atoms, 192 k-points, spin-polarised): from 22 s (1 step) to 38 s (4 steps) on 16 vCPUs (AMD EPYC), summing to 2.4 min.", "r²SCAN+U single point with band energies, 3 runs (18 atoms, 192 k-points, bands at 34 k-points, spin-polarised): 21 to 22 s each on 16 vCPUs (AMD EPYC), summing to 65 s.", "Together these used 55 vCPU-minutes."]}}